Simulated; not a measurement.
{"material": "amorphous Si₅₂Al₄₈ oxide", "family": "silicate glasses and oxynitrides", "design": {"base": "Si", "second": "Al", "second_percent": 48, "third": null, "third_percent": 0, "fourth": null, "fourth_percent": 0, "nitrogen": 0}, "nominal_atomic_percent": {"Al": 17.39, "O": 63.77, "Si": 18.84}, "method": "One cell of this glass, which learned potentials quenched from the melt and DFT then relaxed. One cell's values scatter about the glass's. Springs kept the hot anions from pairing. So fast a quench leaves more disorder than a real glass has, and the composition may really crystallise or unmix. VASP then calculated the cells in r²SCAN+rVV10 at one k-point, without spin. A cell counts as relaxed if no force is over 0.15 eV/Å. A learned potential proposes how the ions follow a strain or a field, and directions in which it slides are pinned. That can leave one cell's modulus a fifth too high. The moduli are Voigt's averages, an upper bound. Neighbours are counted within 1.32 times the cation's usual distance to its three nearest anions, and their means are over the cations. The mean bond length averages each kind of bond's median. The formation energy is from the elements' crystals and molecules, whose runs had their own cutoff and k-meshes, with no correction. The electrons' responses are plain r²SCAN's. The spectrum is of independent electrons on a finer mesh, with the empty bands raised by HSE06's shift. Tauc's line is fitted where α is 30,000 to 200,000 per cm, and no gap is given where it ends well below the cells' lowest transitions. The index is at 633 nm, from ε∞ in a finite field, with that spectrum's dispersion.", "check_against_measurements": {"summary": "Against measurements on dense films and bulk glasses of oxides and oxynitrides, this method's mean error, and its root-mean-square error in a change, were: density 1% low and 5% (45 cases); Young's modulus 18% low and 21% (29 cases); index 1% high and 3% (34 cases); dielectric constant κ 3% low and 37% (76 cases); Tauc gap 13% low and 23% (31 cases, and 1 with no value). Over amorphous materials of all sorts, they were 1% high and 2% for 50 bond lengths, and 1% high and 13% for 53 coordination numbers. No formation energy or thermal conductivity was compared.", "properties": {"density": {"bar": "met", "least_change_taken_as_resolved": "12%"}, "Young's modulus": {"bar": "missed, with an error in a change of 21% (23% among films), against a bar of 11% and 64% for predicting no change", "least_change_taken_as_resolved": "26%"}, "refractive index": {"bar": "missed, with an error in a change of 4.1% among films, against a bar of 3.5% and 19% for predicting no change", "least_change_taken_as_resolved": "7%"}, "dielectric constant κ": {"bar": "missed, with an error in a change of 37% (45% among films), against a bar of 15% and 90% for predicting no change", "least_change_taken_as_resolved": "57%"}, "Tauc gap": {"bar": "missed, with an error in a change of 23%, against a bar of 9% and 39% for predicting no change", "least_change_taken_as_resolved": "26%"}, "mean bond length": {"bar": "missed, with an error in a change of 2.7% among films, against a bar of 2% and 22% for predicting no change", "least_change_taken_as_resolved": "4%"}, "mean coordination number": {"bar": "missed, with an error in a change of 13% (15% among films), against a bar of 10% and 69% for predicting no change", "least_change_taken_as_resolved": "17%"}}}, "atoms_in_the_cell": {"Al": 18, "O": 65, "Si": 19}, "density_g_per_cm3": 2.811, "mean_coordination": 4.27, "mean_bond_length_angstrom": 1.724, "formation_energy_ev_per_atom": -3.061, "static_dielectric_constant": 6.887, "refractive_index": 1.595, "tauc_gap_ev": 6.269, "electronic_dielectric_constant": 2.512, "hse06_gap_between_levels_at_gamma_ev": 6.232, "failures": ["It gave no elastic constants. They came out unstable, which this method's noise can cause."], "structure_from_the_learned_potential": {"cubic_cell_side_angstrom": 10.702, "positions_angstrom": {"Al": [[4.196, 9.28, 7.341], [9.126, 2.547, 1.511], [1.383, 9.369, 0.26], [4.15, 0.179, 10.257], [6.956, 4.167, 10.327], [6.478, 9.607, 9.272], [6.245, 9.721, 1.99], [5.212, 2.352, 8.423], [6.562, 1.171, 0.325], [6.81, 4.902, 7.288], [7.828, 1.787, 8.211], [0.946, 4.117, 2.627], [6.754, 0.071, 6.33], [10.656, 7.847, 8.567], [10.492, 1.311, 3.485], [1.894, 8.267, 6.144], [0.902, 5.497, 7.974], [3.123, 7.746, 1.756]], "O": [[7.098, 6.843, 1.299], [4.57, 7.501, 0.893], [3.412, 1.204, 1.249], [8.363, 5.198, 10.305], [4.159, 7.533, 7.571], [0.37, 0.219, 7.189], [7.342, 6.53, 6.951], [7.408, 0.516, 9.55], [6.384, 0.876, 2.183], [9.772, 7.02, 0.946], [5.085, 1.755, 10.102], [1.066, 7.223, 7.362], [3.285, 8.681, 5.138], [7.885, 2.737, 3.248], [10.442, 4.859, 6.885], [1.138, 1.288, 9.208], [3.56, 2.737, 8.083], [8.674, 4.876, 2.093], [7.841, 9.529, 1.315], [5.675, 5.373, 10.37], [9.984, 0.167, 4.872], [6.631, 3.5, 8.71], [5.102, 10.059, 5.93], [1.677, 7.581, 0.608], [4.861, 3.53, 1.85], [7.969, 3.724, 6.661], [9.474, 2.386, 8.471], [5.401, 9.037, 3.356], [2.364, 3.183, 2.359], [3.758, 0.227, 3.746], [2.434, 9.682, 7.383], [9.26, 0.808, 2.255], [9.055, 4.73, 4.639], [0.552, 8.577, 5.122], [9.035, 8.021, 8.247], [0.324, 6.331, 9.511], [3.129, 3.604, 10.538], [6.936, 9.26, 7.458], [5.495, 2.525, 4.157], [5.558, 10.174, 0.399], [10.12, 2.46, 5.713], [8.455, 0.66, 6.914], [6.408, 7.928, 9.732], [5.087, 5.014, 6.998], [10.585, 9.772, 0.955], [2.553, 10.254, 9.92], [2.882, 6.834, 3.159], [10.315, 2.628, 0.238], [9.474, 9.006, 3.211], [10.35, 2.952, 2.854], [4.835, 10.153, 8.718], [8.626, 8.594, 5.674], [2.861, 6.206, 5.818], [3.957, 4.655, 4.159], [7.119, 0.493, 4.649], [0.865, 5.114, 1.201], [2.644, 9.517, 1.75], [0.564, 9.296, 9.253], [7.529, 2.698, 0.545], [1.31, 0.69, 3.043], [6.211, 1.459, 7.331], [1.29, 4.974, 4.098], [2.775, 5.254, 8.234], [1.064, 3.753, 8.907], [6.482, 4.875, 3.586]], "Si": [[3.454, 2.912, 1.269], [9.936, 0.955, 6.368], [2.709, 5.681, 4.247], [6.709, 1.604, 3.612], [0.504, 6.432, 0.447], [9.298, 9.882, 1.853], [5.875, 6.912, 0.156], [9.447, 3.972, 6.039], [8.014, 4.38, 3.484], [1.416, 10.51, 8.481], [5.146, 3.933, 3.424], [0.046, 2.461, 9.433], [8.463, 6.067, 0.947], [9.841, 9.141, 4.751], [7.965, 8.0, 7.08], [4.402, 9.623, 4.492], [2.723, 3.729, 8.995], [2.731, 0.282, 2.512], [3.871, 6.033, 7.124]]}}, "structure_relaxed_by_dft": {"cubic_cell_side_angstrom": 10.675, "positions_angstrom": {"Al": [[4.194, 9.268, 7.329], [9.098, 2.543, 1.52], [1.385, 9.348, 0.26], [4.139, 0.19, 10.241], [6.946, 4.158, 10.288], [6.462, 9.595, 9.254], [6.238, 9.692, 1.975], [5.193, 2.335, 8.396], [6.554, 1.178, 0.324], [6.792, 4.867, 7.26], [7.806, 1.798, 8.175], [0.94, 4.108, 2.628], [6.738, 0.066, 6.309], [10.624, 7.829, 8.549], [10.464, 1.317, 3.5], [1.903, 8.208, 6.118], [0.893, 5.48, 7.968], [3.111, 7.729, 1.749]], "O": [[7.058, 6.819, 1.296], [4.536, 7.476, 0.859], [3.406, 1.208, 1.241], [8.346, 5.2, 10.259], [4.155, 7.526, 7.559], [0.361, 0.199, 7.176], [7.326, 6.494, 6.935], [7.394, 0.529, 9.521], [6.371, 0.872, 2.17], [9.739, 7.018, 0.959], [5.073, 1.766, 10.085], [1.064, 7.203, 7.356], [3.264, 8.663, 5.093], [7.863, 2.734, 3.237], [10.423, 4.833, 6.873], [1.155, 1.299, 9.165], [3.546, 2.73, 8.06], [8.638, 4.861, 2.075], [7.828, 9.501, 1.288], [5.656, 5.35, 10.322], [9.963, 0.142, 4.859], [6.626, 3.479, 8.676], [5.089, 10.027, 5.911], [1.667, 7.567, 0.617], [4.86, 3.535, 1.863], [7.947, 3.689, 6.624], [9.456, 2.387, 8.435], [5.392, 9.002, 3.333], [2.361, 3.18, 2.363], [3.775, 0.244, 3.73], [2.434, 9.652, 7.359], [9.23, 0.808, 2.269], [9.043, 4.729, 4.622], [0.547, 8.513, 5.108], [9.001, 8.007, 8.238], [0.313, 6.316, 9.495], [3.129, 3.616, 10.518], [6.91, 9.238, 7.44], [5.484, 2.509, 4.163], [5.547, 10.148, 0.391], [10.102, 2.438, 5.669], [8.429, 0.654, 6.892], [6.397, 7.913, 9.697], [5.071, 4.996, 6.976], [10.57, 9.774, 0.952], [2.551, 10.234, 9.897], [2.892, 6.799, 3.141], [10.284, 2.605, 0.242], [9.444, 8.967, 3.194], [10.325, 2.947, 2.849], [4.824, 10.155, 8.695], [8.591, 8.561, 5.657], [2.844, 6.221, 5.81], [3.933, 4.623, 4.19], [7.111, 0.471, 4.629], [0.852, 5.093, 1.2], [2.647, 9.498, 1.748], [0.564, 9.271, 9.238], [7.509, 2.706, 0.551], [1.306, 0.689, 3.053], [6.191, 1.456, 7.298], [1.27, 4.97, 4.099], [2.768, 5.249, 8.216], [1.057, 3.756, 8.901], [6.46, 4.874, 3.612]], "Si": [[3.456, 2.917, 1.273], [9.912, 0.938, 6.346], [2.696, 5.665, 4.245], [6.697, 1.593, 3.603], [0.495, 6.417, 0.456], [9.279, 9.861, 1.845], [5.849, 6.892, 0.136], [9.431, 3.954, 6.013], [7.991, 4.379, 3.478], [1.419, 10.479, 8.456], [5.131, 3.923, 3.445], [0.047, 2.458, 9.407], [8.433, 6.06, 0.94], [9.815, 9.095, 4.737], [7.933, 7.972, 7.066], [4.395, 9.597, 4.471], [2.717, 3.726, 8.977], [2.726, 0.292, 2.511], [3.863, 6.025, 7.114]]}}, "run_times": ["melt and quench on the learned potential PET-MAD-S 1.6 (with VASP's single points, to correct its pressure), 2 runs (102 atoms): 4,038 to 8,726 s each on 4 vCPUs (AMD EPYC, Intel Xeon).", "r²SCAN+rVV10 relaxation in VASP, 6 runs (97 to 102 atoms): 244 to 428 s each on 16 vCPUs (AMD EPYC, Intel Xeon).", "r²SCAN response to a field in VASP, 4 runs (97 to 102 atoms): 554 to 1,628 s each on 16 vCPUs (AMD EPYC, Intel Xeon).", "r²SCAN+rVV10 force constants in VASP, 4 runs (97 to 102 atoms): 451 to 645 s each on 16 vCPUs (AMD EPYC, Intel Xeon).", "r²SCAN+rVV10 elastic constants in VASP, with no result: 1,181 s on 16 vCPUs (AMD EPYC).", "HSE06 levels in VASP, 4 runs (97 to 102 atoms): 114 to 128 s each on 16 vCPUs (AMD EPYC, Intel Xeon).", "r²SCAN optical spectrum in VASP, 4 runs (97 to 102 atoms): 387 to 693 s each on 16 vCPUs (AMD EPYC, Intel Xeon).", "melt and quench on the learned potential PET-MAD-S 1.6, 4 runs (97 to 102 atoms): 3,425 to 6,563 s each on 4 vCPUs (AMD EPYC, Intel Xeon).", "r²SCAN response to a field in VASP (again, by damped steps, as the Born charges had missed their sum rule), 3 runs (97 to 102 atoms): 1,626 to 2,547 s each on 16 vCPUs (AMD EPYC).", "r²SCAN+rVV10 elastic constants in VASP, 5 runs (97 to 102 atoms): 602 to 1,305 s each on 16 vCPUs (AMD EPYC, Intel Xeon)."]}